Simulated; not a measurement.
{"formula": "ZrSnSe2S2", "space_group": "Pmn2_1", "property": "Mössbauer parameters", "of": {"nucleus": "119Sn"}, "method": {"name": "r²SCAN+rVV10", "program": "dft", "known_error": "In our tests its isomer shifts missed 27 measured ones by 0.12 mm/s on average, and its splittings were typically a quarter off, and too large for tin(II)."}, "notes": ["The parameters are for atoms at rest. Velocities are for the γ ray of 23.87 keV. The splitting has the sign of eQVzz, for the excited level's tabulated quadrupole moment Q of −132 mb (Stone, IAEA, INDC(NDS)-0833, 2021).", "The isomer shift is against CaSnO₃ or SnO₂, from the density at the nucleus by a straight line that is fitted to the measured shifts of 27 sites. How well it ranks similar crystals hasn't been tested.", "Spin–orbit coupling is left out, which can move the gradients at and beside Sn. In our tests it moved some heavy elements' by next to nothing, and Bi's in Bi₂Se₃ by over half."], "caution": "The crystal's structure or ground state is in some doubt; see the notes after the results.", "structure": {"cell": {"a": 3.729, "b": 6.583, "c": 12.206}, "sites": [["Zr", "2a", 0, 0.0879, 0], ["Sn", "2a", 0, 0.4145, 0.4971], ["Se", "2a", 0, 0.4296, 0.1291], ["Se", "2a", 0, 0.7476, 0.8673], ["S", "2a", 0, 0.0742, 0.6146], ["S", "2a", 0, 0.7547, 0.3829]], "relaxed_in": "r²SCAN+rVV10", "starting_structure": "a calculated one from the Open Quantum Materials Database"}, "values": {"sites": {"Sn": {"isomer_shift_mm_per_s": 1.33, "quadrupole_splitting_mm_per_s": -0.72, "Vzz_1e21_V_per_m2": 8.65, "asymmetry": 0.1, "Vzz_axis": "towards a neighbouring S"}}}, "ground_state": {"method": "r²SCAN+rVV10", "program": "dft", "energy_above_hull_meV_per_atom": 91, "magnetic_order": "none"}, "notes_on_the_results": {"notes": ["By Löwdin's projections, Sn's valence shell holds 1.23 s and 2.04 p electrons, of which the p orbital along the axis of Vzz holds 0.65 electrons, and the two across it 0.70 each on average. These counts move charge from anions to cations, so they compare only between sites with like neighbours, and to about 0.03 electron. In our tests an imbalance of under 0.2 electron followed the gradient poorly. In a few test crystals an s electron was worth about +3.6 mm/s of shift, and a p electron −0.4.", "The remaining notes are on the crystal's structure and ground state.", "The crystal's relaxation moved far from the starting structure.", "In r²SCAN+rVV10, a gap as narrow as this crystal's is often half the real one, or less."]}, "run_times": {"this_property": ["r²SCAN+rVV10 single point with electric field gradients (12 atoms, 150 k-points): 34 s on 4 vCPUs (AMD EPYC).", "r²SCAN+rVV10 single point (12 atoms, 150 k-points): 46 s on 4 vCPUs (AMD EPYC).", "Together these used 5.3 vCPU-minutes."]}}